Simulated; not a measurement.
{"formula": "BiVO(PO4)", "space_group": "P-1", "property": "lattice thermal conductivity", "of": {"temperature_K": 300}, "method": {"name": "the phonons' Boltzmann equation with three-phonon, four-phonon and isotope scattering but none by spins, and wave-like tunnelling between branches, on forces from r²SCAN+U", "program": "The DFT code, phono3py 4.13 and FourPhonon 1.3, with our own scripts for the force constants", "known_error": "In our test of r²SCAN near 300 K on 44 crystals that are bonded in three dimensions, it lay typically 13% above single crystals' measured values and 50% above polycrystals', and one in ten was off by a factor of 2. None of those was a metal or a magnet, or held hydrogen."}, "notes": ["The crystal is taken as perfectly ordered, and any mixing of its elements on one kind of site, as in a solid solution, would usually lower the conductivity, and greatly if their masses differ widely.", "The conductivity is a mean over directions, for the perfect lattice as it is at 0 K, whether or not that survives to this temperature.", "The force constants were fitted to the forces in 142 randomly displaced supercells, with Born charges found by perturbation theory with PBEsol+U, on the crystal as relaxed in that, with a U of 2.4 eV on V.", "The forces are those of the antiferromagnetic state that was calculated, at 0 K. Heat that the spins carry is left out, and so is their scattering of phonons. That scattering would lower the lattice's part, above all where the spins are disordered. In our test at 300 K, MnF₂, MnO and MnTe, and NiO and Fe₂O₃ with a U, came out at 0.7 to 1.4 times their measured conductivities, but Cr₂O₃ at 3.4 times.", "The strongest bonds set the cubic forces' share, which says little of a loosely held atom.", "The carriers' medians are weighted by the heat that each mode carries, and that of the free path needn't be the product of the other two. These medians follow whichever modes still carry the heat, so more scattering can raise them.", "Branches are counted from the lowest at each wavevector.", "The phonons' mesh has 441 wavevectors, and a listed mode's share of the heat is that of all its equivalent wavevectors together. The modes nearest Γ also stand for the longer waves that the mesh misses, so their shares, and those of the lowest frequencies, depend on the mesh.", "Tunnelling between branches is in the conductivity, and is left out of the shares of the heat and of the medians.", "The heat capacity and the diffusivity too are the vibrations' alone.", "Wavevectors q are in the reciprocal axes of the conventional cell.", "The vibrations are calculated without spin–orbit coupling, which can shift them with such heavy atoms.", "The remaining notes are on the crystal's structure and ground state.", "In our tests on oxides, the gap in r²SCAN with a U missed measured ones by 0.5 eV on average, and was about as often too wide as too narrow.", "With spin–orbit coupling a gap in r²SCAN+U is usually too narrow, so it needn't be nearer the real one than the gap without.", "r²SCAN+U can choose the wrong magnetic order, or give one to a crystal that really has none."], "values": {"conductivity_W_per_m_K": 5.2, "conductivity_by_axis_W_per_m_K": {"a": 5.2, "b": 5.5, "c": 5.3}, "principal_conductivities_W_per_m_K": [4.3, 5.3, 6.0], "isotopically_pure_conductivity_W_per_m_K": 5.2, "conductivity_in_100_nm_grains_W_per_m_K": 3.2, "conductivity_by_axis_within_one_100_nm_grain_W_per_m_K": {"a": 2.9, "b": 3.6, "c": 3.2}, "frequency_below_which_heat_is_carried_in_100_nm_grains_cm-1": {"50%": 56, "90%": 214}, "percent_of_heat_by_the_lowest_three_branches_in_100_nm_grains": 69, "lattice_thermal_diffusivity_mm2_per_s": 2.3, "isochoric_heat_capacity_MJ_per_m3_K": 2.28, "heat_carriers": {"median_free_path_nm": 61, "median_speed_km_per_s": 2.5, "median_lifetime_ps": 23, "percent_of_heat_capacity_that_carries_half_the_heat": 0.61}, "frequency_below_which_heat_is_carried_cm-1": {"50%": 43, "90%": 157}, "percent_of_heat_by_frequency_cm-1": {"0 to 25": 16, "25 to 50": 44, "50 to 75": 19, "75 to 100": 5, "100 to 125": 1, "125 to 150": 3, "150 to 175": 3, "175 to 200": 2, "200 to 225": 1, "225 to 250": 1, "over 250": 4}, "percent_of_heat_by_branch": {"1": 32, "2": 29, "3": 20, "4": 2, "5": 2, "6": 1, "7 to 48": 13}, "modes_that_carry_the_most_heat": [{"branch": 2, "at": "q = (1/9, 0, 0)", "equivalent_wavevectors": 2, "frequency_cm-1": 20, "speed_km_per_s": 2.8, "lifetime_ps": 140, "percent_of_heat": 3.4}, {"branch": 3, "at": "q = (0, 1/7, 0)", "equivalent_wavevectors": 2, "frequency_cm-1": 41, "speed_km_per_s": 4.7, "lifetime_ps": 35, "percent_of_heat": 2.5}, {"branch": 3, "at": "q = (1/9, 0, 0)", "equivalent_wavevectors": 2, "frequency_cm-1": 38, "speed_km_per_s": 4.7, "lifetime_ps": 30, "percent_of_heat": 2.1}, {"branch": 3, "at": "q = (0, 0, 1/7)", "equivalent_wavevectors": 2, "frequency_cm-1": 40, "speed_km_per_s": 4.7, "lifetime_ps": 30, "percent_of_heat": 2.1}, {"branch": 2, "at": "q = (1/9, 0, −1/7)", "equivalent_wavevectors": 2, "frequency_cm-1": 24, "speed_km_per_s": 3.0, "lifetime_ps": 71, "percent_of_heat": 2.1}, {"branch": 1, "at": "q = (1/9, 0, 0)", "equivalent_wavevectors": 2, "frequency_cm-1": 14, "speed_km_per_s": 2.0, "lifetime_ps": 150, "percent_of_heat": 1.9}, {"branch": 2, "at": "q = (0, 0, 1/7)", "equivalent_wavevectors": 2, "frequency_cm-1": 27, "speed_km_per_s": 3.5, "lifetime_ps": 48, "percent_of_heat": 1.9}, {"branch": 3, "at": "q = (1/9, 0, −1/7)", "equivalent_wavevectors": 2, "frequency_cm-1": 46, "speed_km_per_s": 4.8, "lifetime_ps": 24, "percent_of_heat": 1.9}], "heat_capacity_weighted_anharmonic_linewidth_percent_of_frequency": 1.6, "cubic_forces_at_classical_thermal_displacements_percent_of_harmonic": 14, "four_phonon_percent_of_heat_carrying_phonons_scattering": 7, "tunnelling_percent_of_conductivity": 4}, "structure": {"cell": {"a": 5.34, "b": 6.65, "c": 6.715, "alpha": 110.56, "beta": 106.6, "gamma": 98.07}, "sites": [["Bi", "2i", 0.1093, 0.2748, 0.0474], ["V", "2i", 0.3279, 0.863, 0.7292], ["P", "2i", 0.3383, 0.3198, 0.6181], ["O", "2i", 0.1058, 0.2754, 0.3952], ["O", "2i", 0.2384, 0.168, 0.7249], ["O", "2i", 0.262, 0.9973, 0.0456], ["O", "2i", 0.4022, 0.7215, 0.4199], ["O", "2i", 0.4004, 0.5683, 0.7859]], "relaxed_in": "r²SCAN+U (U = 1 eV on V)", "starting_structure": "a calculated one from the Open Quantum Materials Database"}, "ground_state": {"method": "r²SCAN+U", "program": "dft", "energy_above_hull_meV_per_atom": 67, "magnetic_order": "antiferromagnetic"}, "notes_on_the_results": {"notes": ["The direction of the lowest principal value lies 38° from the normal to b and c.", "The conductivity would be 8% higher without four-phonon scattering, and unchanged in the relaxation-time approximation.", "Our own correction for the longest sound waves, which phono3py's mesh samples poorly, gives 17% of the conductivity.", "The grains' walls are taken to scatter every phonon. The conductivity in grains includes 0.22 W/(m K) of tunnelling, which was calculated again with the walls' scattering added to the modes' widths. The values by axis within one grain include tunnelling.", "Tunnelling isn't calculated again for the mean values without four-phonon scattering and with one isotope of each element, but is held at 0.22 W/(m K).", "By the fitted force constants, the lowest optical mode at Γ is 67 cm⁻¹, moving the atoms mostly along c, with 91% of its kinetic energy on Bi; and the lowest mode of the waves that double the cell, at q = (0, 1/2, 1/2), is 42 cm⁻¹, with 73% of its kinetic energy on Bi and 13% on O. A mode can be low because its atoms are heavy, so these shares needn't show which atom is held most loosely.", "A separate calculation of its harmonic spectrum, by frozen waves, found no imaginary mode at its own wavevectors."]}, "run_times": {"this_property": ["Drawing of randomly displaced supercells: 2 s on 4 vCPUs (AMD EPYC).", "r²SCAN+U single point, 146 runs (spin-polarised): from 11 s (48 atoms, 9 k-points) to 2.5 min (80 atoms, 16 k-points) on 16 vCPUs, summing to 1.8 h.", "PBEsol+U single point (16 atoms, 48 k-points, spin-polarised): 49 s on 4 vCPUs (Intel Xeon).", "PBEsol+U single point (16 atoms, 200 k-points, spin-polarised): 44 s on 16 vCPUs (Intel Xeon).", "PBEsol+U relaxation (16 atoms, 48 k-points, spin-polarised, 7 steps): 21 s on 16 vCPUs (Intel Xeon).", "PBEsol+U single point with band energies, 3 runs (16 atoms, 200 k-points, spin-polarised): from 41 s (bands at 54 k-points) to 89 s (bands at 150 k-points) on 16 vCPUs (Intel Xeon), summing to 2.9 min.", "PBEsol+U DFPT permittivity and Born charges with their ground state (16 atoms, 120 k-points, further k-points of its own for the field's response, spin-polarised): 2.3 min on 16 vCPUs (Intel Xeon).", "phono3py and FourPhonon, phonon Boltzmann transport with three-phonon scattering and randomly sampled four-phonon processes, after a fit of force constants to given forces (16 atoms, 441 three-phonon q-points): 7.2 min on 16 vCPUs (AMD EPYC).", "Together these used 33 vCPU-hours."]}}